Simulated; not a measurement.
{"material": "amorphous Ge₄₀Se₆₀", "family": "selector and phase-change alloys", "design": {"base": "Se", "second": "Ge", "second_percent": 40, "third": null, "third_percent": 0, "fourth": null, "fourth_percent": 0}, "nominal_atomic_percent": {"Ge": 40.0, "Se": 60.0}, "method": "One cell of this glass, which learned potentials quenched from the melt and DFT then relaxed. One cell's values scatter about the glass's. The melts were cooled under a load, which was chosen to bring six trial glasses near their measured densities. So fast a quench leaves more disorder than a real glass has, and the composition may really crystallise or unmix. VASP then calculated the cells in r²SCAN+rVV10 at one k-point, without spin. A cell counts as relaxed if no force is over 0.15 eV/Å. A learned potential proposes how the ions follow a strain or a field, and directions in which it slides are pinned. That can leave one cell's modulus a fifth too high. The moduli are Voigt's averages, an upper bound. Neighbours are counted within 0.4 Å of the sum of their covalent radii but not across four-membered rings, and their means are over the atoms. The mean bond length averages each kind of bond's median. The formation energy is from the elements' crystals and molecules, whose runs had their own cutoff and k-meshes, with no correction. The electrons' responses are plain r²SCAN's. The spectrum is of independent electrons on a finer mesh, with the empty bands raised by HSE06's shift. Tauc's line is fitted where α is 100,000 to 400,000 per cm. The index is at 1550 nm, from that spectrum alone. The index leaves out the defects' absorption, below the Tauc gap or under 0.25 eV in r²SCAN. A nearly gapless cell's index can be a fifth from the others'.", "check_against_measurements": {"summary": "Against measurements on chalcogenide films and glasses, this method's mean error, and its root-mean-square error in a change, were: density 3% low and 4% (32 cases, and 1 with no value); Young's modulus 14% low and 20% (32 cases); index 7% high and 11% (18 cases); dielectric constant κ 4% high and 24% (8 cases, and 2 with no value); Tauc gap 22% low and 29% (27 cases). Over amorphous materials of all sorts, they were 1% high and 2% for 50 bond lengths, and 1% high and 13% for 53 coordination numbers. Between like materials the Tauc gap did no better than predicting no change. There were too few cases to judge dielectric constant κ. No formation energy or thermal conductivity was compared.", "properties": {"density": {"bar": "met", "least_change_taken_as_resolved": "10%"}, "Young's modulus": {"bar": "missed, with an error in a change of 20%, against a bar of 13% and 44% for predicting no change", "least_change_taken_as_resolved": "22%"}, "refractive index": {"bar": "missed, with an error in a change of 11%, against a bar of 3.5% and 22% for predicting no change", "least_change_taken_as_resolved": "13%"}, "mean bond length": {"bar": "missed, with an error in a change of 2.7% among films, against a bar of 2% and 22% for predicting no change", "least_change_taken_as_resolved": "4%"}, "mean coordination number": {"bar": "missed, with an error in a change of 13% (15% among films), against a bar of 10% and 69% for predicting no change", "least_change_taken_as_resolved": "17%"}}, "failed": {"Tauc gap, between like materials": "an error in a change of 29%, against a bar of 9% and 24% for predicting no change"}}, "atoms_in_the_cell": {"Ge": 40, "Se": 60}, "density_g_per_cm3": 4.41, "youngs_modulus_gpa": 22.178, "mean_coordination": 2.78, "mean_bond_length_angstrom": 2.405, "formation_energy_ev_per_atom": -0.174, "static_dielectric_constant": 12.789, "refractive_index": 2.815, "tauc_gap_ev": 1.161, "bulk_modulus_gpa": 16.925, "shear_modulus_gpa": 8.652, "electronic_dielectric_constant": 7.521, "hse06_gap_between_levels_at_gamma_ev": 1.01, "failures": [], "structure_from_the_learned_potential": {"cubic_cell_side_angstrom": 14.133, "positions_angstrom": {"Ge": [[0.606, 9.563, 9.3], [4.323, 8.352, 7.853], [4.771, 6.472, 4.98], [5.518, 11.654, 7.141], [1.567, 8.869, 1.799], [1.651, 1.117, 3.088], [11.177, 6.852, 5.433], [4.404, 10.874, 0.933], [7.304, 0.431, 13.639], [10.827, 11.944, 10.284], [11.141, 4.442, 12.78], [10.01, 12.403, 2.675], [9.202, 7.555, 13.128], [0.572, 2.674, 0.026], [12.258, 3.536, 6.274], [12.384, 0.578, 1.86], [4.425, 3.37, 11.215], [6.826, 0.168, 5.982], [3.678, 10.228, 4.409], [0.394, 1.452, 6.63], [7.687, 13.436, 10.069], [8.463, 3.225, 10.35], [4.919, 13.539, 12.881], [11.567, 9.235, 7.936], [2.911, 2.098, 13.95], [13.462, 0.489, 10.164], [13.124, 9.777, 11.17], [8.424, 3.297, 6.765], [8.108, 4.717, 4.711], [12.86, 8.791, 13.426], [3.667, 9.475, 11.601], [7.682, 1.869, 2.908], [9.869, 13.333, 8.246], [13.691, 6.476, 13.838], [7.845, 4.228, 13.753], [7.309, 10.791, 12.338], [2.735, 4.936, 2.441], [0.348, 4.521, 12.482], [10.521, 10.265, 4.785], [2.267, 6.756, 10.368]], "Se": [[6.824, 3.355, 8.444], [0.002, 10.274, 0.691], [12.682, 3.789, 11.118], [4.533, 7.358, 10.215], [10.601, 9.162, 0.064], [9.115, 12.375, 12.148], [13.432, 10.653, 7.601], [12.295, 5.046, 4.433], [6.335, 9.866, 8.385], [5.691, 12.041, 10.958], [9.028, 1.022, 6.229], [6.762, 11.004, 0.496], [10.904, 9.335, 10.272], [6.947, 1.334, 11.233], [0.605, 13.836, 8.16], [11.27, 12.499, 4.7], [3.27, 11.426, 6.403], [5.898, 1.853, 4.574], [0.704, 6.627, 1.838], [6.088, 5.116, 3.481], [2.521, 5.758, 4.715], [11.009, 0.807, 9.665], [3.764, 8.603, 0.94], [0.581, 3.25, 2.412], [6.933, 4.794, 11.652], [1.905, 4.395, 10.601], [10.351, 6.267, 11.505], [11.701, 6.902, 7.747], [0.292, 13.444, 2.666], [12.208, 8.67, 4.325], [12.911, 12.178, 11.531], [4.048, 4.127, 13.525], [9.458, 3.387, 3.22], [10.464, 3.98, 7.775], [5.469, 8.704, 4.322], [13.109, 1.095, 13.653], [9.558, 9.945, 6.927], [3.728, 1.144, 1.835], [4.228, 12.013, 2.965], [11.351, 12.672, 0.817], [5.42, 6.182, 7.169], [5.592, 13.948, 8.034], [2.51, 10.799, 9.812], [7.956, 13.686, 2.581], [11.975, 5.163, 0.714], [0.986, 7.35, 8.49], [9.681, 2.736, 13.489], [6.997, 12.055, 5.332], [12.525, 1.399, 5.326], [3.102, 12.085, 13.535], [3.245, 0.925, 11.85], [1.463, 9.486, 4.072], [0.067, 3.611, 7.624], [8.964, 10.27, 3.007], [1.719, 7.99, 12.266], [6.447, 2.621, 0.875], [2.407, 1.451, 5.307], [8.204, 6.278, 0.773], [7.557, 8.563, 11.626], [8.851, 6.946, 4.97]]}}, "structure_relaxed_by_dft": {"cubic_cell_side_angstrom": 14.224, "positions_angstrom": {"Ge": [[0.596, 9.636, 9.355], [4.306, 8.372, 7.797], [4.734, 6.446, 4.987], [5.584, 11.617, 7.149], [1.568, 8.95, 1.777], [1.716, 1.241, 3.197], [11.166, 6.867, 5.471], [4.513, 10.939, 0.941], [7.724, 0.498, 13.784], [10.745, 11.995, 10.527], [11.305, 4.496, 12.794], [9.964, 12.493, 2.62], [9.308, 7.582, 13.178], [0.639, 2.661, 0.065], [12.248, 3.557, 6.253], [12.534, 0.565, 1.916], [4.504, 3.567, 11.438], [6.84, 0.213, 6.178], [3.683, 10.299, 4.419], [0.3, 1.452, 6.676], [7.605, 13.545, 9.874], [8.498, 3.216, 10.259], [5.244, 13.684, 13.125], [11.634, 9.264, 7.949], [3.05, 2.28, 14.203], [13.53, 0.419, 10.25], [13.213, 9.839, 11.224], [8.324, 3.315, 6.725], [8.127, 4.695, 4.653], [12.955, 8.792, 13.473], [3.722, 9.489, 11.614], [7.204, 1.933, 2.931], [10.034, 13.375, 8.405], [13.854, 6.494, 13.88], [7.898, 4.283, 13.538], [7.467, 10.835, 12.449], [2.657, 4.972, 2.476], [0.477, 4.507, 12.572], [10.573, 10.351, 4.791], [2.24, 6.778, 10.415]], "Se": [[6.778, 3.35, 8.47], [14.174, 10.31, 0.675], [12.87, 3.821, 11.18], [4.509, 7.419, 10.184], [10.739, 9.077, 0.154], [9.381, 12.21, 12.571], [13.527, 10.673, 7.623], [12.33, 5.1, 4.447], [6.34, 9.813, 8.387], [5.872, 12.114, 11.107], [9.045, 1.002, 6.453], [6.871, 10.98, 0.528], [11.013, 9.386, 10.313], [7.11, 1.25, 11.239], [0.515, 13.894, 8.179], [11.251, 12.595, 4.662], [3.32, 11.537, 6.413], [5.75, 1.97, 5.195], [0.676, 6.716, 1.837], [6.059, 5.114, 3.485], [2.46, 5.797, 4.761], [11.066, 0.744, 9.929], [3.779, 8.683, 0.939], [0.533, 3.301, 2.461], [7.047, 4.936, 11.442], [1.946, 4.398, 10.602], [10.527, 6.354, 11.552], [11.59, 6.908, 7.822], [0.431, 13.616, 2.681], [12.271, 8.717, 4.458], [12.966, 12.262, 11.567], [3.809, 4.485, 13.677], [9.277, 3.294, 3.161], [10.452, 3.985, 7.736], [5.426, 8.715, 4.389], [13.253, 1.096, 13.772], [9.639, 10.063, 6.963], [3.867, 1.474, 2.067], [4.324, 12.062, 2.988], [11.552, 12.725, 0.891], [5.381, 6.185, 7.192], [5.625, 13.852, 8.262], [2.51, 10.851, 9.883], [7.977, 13.857, 2.444], [12.123, 5.166, 0.662], [0.886, 7.39, 8.593], [9.788, 2.821, 13.369], [7.06, 12.22, 5.388], [12.583, 1.434, 5.278], [3.315, 12.301, 13.68], [3.546, 1.062, 12.17], [1.454, 9.605, 4.047], [14.153, 3.607, 7.671], [9.033, 10.274, 3.016], [1.822, 7.963, 12.379], [6.539, 2.618, 0.324], [2.373, 1.48, 5.468], [8.263, 6.238, 0.638], [7.679, 8.619, 11.663], [8.853, 6.935, 4.962]]}}, "run_times": ["melt and quench on a learned NEP in LAMMPS, and an anneal on PET-MAD-S 1.6, 6 runs (100 atoms): 774 to 871 s each on 4 vCPUs (AMD EPYC, Intel Xeon).", "r²SCAN+rVV10 relaxation in VASP, 6 runs (100 atoms): 410 to 1,213 s each on 16 vCPUs (AMD EPYC, Intel Xeon).", "r²SCAN response to a field in VASP, 4 runs (100 atoms): 909 to 3,490 s each on 16 vCPUs (AMD EPYC, Intel Xeon).", "r²SCAN+rVV10 force constants in VASP, 4 runs (100 atoms): 427 to 742 s each on 16 vCPUs (AMD EPYC, Intel Xeon).", "r²SCAN+rVV10 elastic constants in VASP, 6 runs (100 atoms): 644 to 2,364 s each on 16 vCPUs (AMD EPYC, Intel Xeon).", "HSE06 levels in VASP, 4 runs (100 atoms): 181 to 262 s each on 16 vCPUs (AMD EPYC, Intel Xeon).", "r²SCAN optical spectrum in VASP, 4 runs (100 atoms): 479 to 641 s each on 16 vCPUs (AMD EPYC, Intel Xeon)."]}